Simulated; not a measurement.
{"formula": "Hf2ZnSi", "space_group": "P2_1/m", "property": "electric field gradients and quadrupole couplings", "method": {"name": "r²SCAN", "program": "dft", "known_error": "In our tests on 74 crystals, 83 quadrupole couplings of various elements lay typically 10% from the measured ones, and within 25% four times in five, though small ones can be far off."}, "notes": ["The gradients are for atoms at rest. Vzz is the tensor's principal value of largest size. A coupling is the size of eQVzz/h, for the isotope's tabulated quadrupole moment Q (Stone, IAEA, INDC(NDS)-0833, 2021). A site's number counts its element's sites in the structure's order.", "Spin–orbit coupling is left out, which can move the gradients at and beside Hf. In our tests it moved some heavy elements' by next to nothing, and Bi's in Bi₂Se₃ by over half."], "caution": "Some of these results are doubtful; see the notes after them.", "structure": {"cell": {"a": 5.327, "b": 3.711, "c": 7.589, "beta": 109.9}, "sites": [["Hf", "2e", 0.2108, 0.25, 0.4245], ["Hf", "2e", 0.7241, 0.25, 0.9294], ["Zn", "2e", 0.6295, 0.25, 0.2887], ["Si", "2e", 0.1371, 0.25, 0.7902]], "relaxed_in": "r²SCAN", "starting_structure": "a calculated one from the Alexandria database"}, "values": {"sites": {"Hf1": {"Vzz_1e21_V_per_m2": -5.81, "asymmetry": 0.93, "isotope": "177Hf", "quadrupole_coupling_size_MHz": 473, "highest_NQR_line_MHz": 92.0}, "Hf2": {"Vzz_1e21_V_per_m2": 3.07, "asymmetry": 0.47, "isotope": "177Hf", "quadrupole_coupling_size_MHz": 250, "highest_NQR_line_MHz": 52.4}, "Zn": {"Vzz_1e21_V_per_m2": 3.07, "asymmetry": 0.42, "Vzz_axis": "along b", "isotope": "67Zn", "quadrupole_coupling_size_MHz": 9.05, "highest_NQR_line_MHz": 2.63}, "Si": {"Vzz_1e21_V_per_m2": 0.63, "asymmetry": 0.77}}}, "ground_state": {"method": "r²SCAN", "program": "dft", "energy_above_hull_meV_per_atom": 39, "magnetic_order": "none"}, "notes_on_the_results": {"notes": ["At Hf1, Hf2 and Si, a coarser mesh of k-points may change the gradient by up to a quarter, or by 0.04 × 10²¹ V/m² where it is small.", "Where the asymmetry is near 1, Vzz's sign and axis say little."]}, "run_times": {"this_property": ["r²SCAN single point with electric field gradients, 2 runs (8 atoms): 31 s (1,350 k-points) and 49 s (2,816 k-points) on 16 vCPUs (AMD EPYC)."]}}